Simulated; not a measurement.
{"formula": "AgBr", "space_group": "Fm-3m", "property": "sound speeds, the Debye temperature, and rough estimates of the thermal conductivity", "method": {"name": "Christoffel's equation for sound, starting from the crystal as relaxed in vdW-DF2", "program": "VASP 6.6.1", "run_in": "vdW-DF2", "by_quantity": ["Debye temperature, longitudinal speed of sound, transverse speed of sound: vdW-DF2, from the elastic constants"], "in_general": "The elastic constants, from strained cells in the ground state's own method, give the speeds and the Debye temperature. Cahill's model gives the conductivity of a glass, and Slack's formula a rough one for the crystal, with no scattering calculated and the anharmonicity guessed from Poisson's ratio. In our test on 51 measured crystals, with r²SCAN's elastic constants, Slack's was typically off by a factor of 2.6, either way. The ground state's own program gives the stresses. Our own scripts fit the elastic constants to them, and apply the published formulas."}, "values": {"longitudinal_sound_speed_of_a_polycrystal_in_km/s": 2.85, "shear_sound_speed_of_a_polycrystal_in_km/s": 1.24, "Debye_mean_of_the_sound_speeds_in_km/s": 1.4, "highest_sound_speed_in_any_direction_in_km/s": 2.94, "lowest_sound_speed_in_any_direction_in_km/s": 1.16, "acoustic_impedance_of_a_polycrystal_in_MRayl": 16.2, "Debye_temperature_from_the_elastic_constants_in_K": 138, "least_lattice_thermal_conductivity_at_300_K_by_Cahill's_model_in_W/(m_K)": 0.32, "lattice_thermal_conductivity_at_300_K_by_Slack's_formula_in_W/(m_K)": 0.8}, "structure": {"cell": {"a": 6.04}, "sites": [["Ag", "4a", 0, 0, 0], ["Br", "4b", 0.5, 0.5, 0.5]], "relaxed_in": "vdW-DF2", "starting_structure": "a measured one from the Crystallography Open Database"}, "notes_on_the_results": {"notes": ["Sound, from the elastic constants by VASP's vdW-DF2: in a polycrystal 2.85 km/s lengthwise and 1.24 in shear, from a bulk modulus of 34.5 GPa, a shear modulus of 8.7 GPa and a density of 5.66 g/cm³. Its acoustic impedance is 16.2 MRayl.", "The three waves' speeds in km/s are 2.94, 1.16 and 1.16 along a. Over all directions they range from 1.16 to 2.94.", "Debye temperature: 138 K, from a mean speed of 1.40 km/s, which is over the single crystal's directions and weights the slowest waves most.", "Cahill's model gives 0.32 W/(m K) at 300 K for the conductivity that its lattice would have as a glass, which is roughly the least that it could have.", "Slack's formula gives 0.77 W/(m K) at 300 K, for 2 atoms in the primitive cell and a Grüneisen parameter of 2.44, which is only guessed from Poisson's ratio, 0.38. No scattering of phonons was calculated."]}, "run_times": {"this_calculation": ["The learned potential PET-OMat, finite-difference Hessian to precondition DFT's relaxation, 2 runs (2 atoms): 1 s each on 4 vCPUs (AMD EPYC).", "VASP, vdW-DF2 relaxation in a fixed cell for the elastic constants, 2 runs (2 atoms, 1,024 k-points, 1 step): 33 to 40 s each on 16 vCPUs.", "Together these used 20 vCPU-minutes."]}}